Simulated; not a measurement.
{"formula": "Na2BaCuV2O8", "space_group": "C2/c", "property": "orbital make-up of the electronic states", "method": {"name": "r²SCAN+U (U = 3 eV on Cu and 1 eV on V), with Löwdin's projections of the states", "program": "our DFT code", "known_error": "In our tests on eleven compounds of Cr to Ni, VASP's U, which acts on other orbitals than our DFT code's, gave the d states 1 to 9 points more of the valence edge, in one made the lowest empty state another band's, and moved the d states' centre up by up to 0.4 eV and the anion's p down by up to 0.6 in the five where those were compared, while another choice of orbitals often changes a share by 10 to 60% of itself."}, "notes": ["Our DFT code projects the states on free atoms' orbitals, made orthogonal by Löwdin's method, and our own script averages over energy, so counts and shares are approximate.", "A shell's centre is the mean energy of the middle 80% of its filled states, over all its element's atoms, and its marks are the means around their 10% and 90% points. Its count includes its share of the bonds, so a formally empty shell has one too.", "What a shell has below the lowest energy that is counted, as in the 2s bands of N, O and F, is left out, so its count can be short.", "Energies are from the valence-band top, and states are counted down to −12 eV, or −17 for Ba 5p. A shell may have gaps between its marks, so its centre is a mean and needn't be a level. Weight in a distant band can pull a mark far out, and the centre too.", "The U lowers the filled states of the shell that it acts on and raises the empty ones, so these figures depend on its size.", "The shares of the highest filled and the lowest empty state are means over any states that are degenerate with them. Those within 0.3 eV can differ, since a flatter band nearby can outweigh that state.", "The rest of the states lies in shells that aren't named, such as most elements' outer s, or in no orbital, as between the atoms. Most metals' empty p shells aren't projected on, so their neighbours' counts and shares take in part of that weight.", "The empty d shell of Ba is projected on for the shares, and not for the counts.", "The d shell of Ba is wide enough to take in part of the neighbours' states, so its weight in the filled states can be too high.", "These states are calculated without spin–orbit coupling, which would split Ba 5p.", "The remaining notes are on the crystal's structure and ground state.", "In our tests on ten oxides and oxychlorides of divalent Cu, the gap in r²SCAN with a U missed measured ones by 0.4 eV on average, and was from 1.0 too narrow to 0.4 too wide.", "r²SCAN+U can choose the wrong magnetic order, or give one to a crystal that really has none."], "caution": "The crystal's structure or ground state is in some doubt; see the notes after the results.", "values": {"filled_shells": {"Ba 5p": {"electrons_per_atom": 5.9, "centre_eV": -10.12, "lower_mark_eV": -10.2, "upper_mark_eV": -9.2}, "Cu 3d": {"electrons_per_atom": 9.1, "centre_eV": -3.08, "lower_mark_eV": -4.9, "upper_mark_eV": -0.9}, "V 3d": {"electrons_per_atom": 3.0, "centre_eV": -2.97, "lower_mark_eV": -4.1, "upper_mark_eV": -1.9}, "O 2p": {"electrons_per_atom": 5.0, "centre_eV": -2.01, "lower_mark_eV": -3.9, "upper_mark_eV": -0.5}}, "shares_within_0.3_eV_of_the_valence_band_top_percent": {"O 2p": 81, "Cu 3d": 12, "V 3d": 2, "Ba 5d": 1, "the rest": 3}, "shares_within_0.3_eV_of_the_conduction_band_bottom_percent": {"Cu 3d": 61, "O 2p": 19, "V 3d": 14, "the rest": 6}, "shares_of_the_highest_filled_state_percent": {"O 2p": 87, "Cu 3d": 8, "V 3d": 2, "the rest": 2}, "shares_of_the_lowest_empty_state_percent": {"Cu 3d": 59, "V 3d": 20, "O 2p": 16, "the rest": 5}, "other_spins_edge_below_the_valence_band_top_eV": 0.22, "other_spins_edge_above_the_conduction_band_bottom_eV": 1.58, "top_and_bottom_have_opposite_spins": true}, "structure": {"cell": {"a": 9.368, "b": 5.705, "c": 14.001, "beta": 92.7}, "sites": [["Na", "8f", 0.1612, 0.4285, 0.0883], ["Ba", "4e", 0, 0.8865, 0.25], ["Cu", "4a", 0, 0, 0], ["V", "8f", 0.1771, 0.422, 0.3715], ["O", "8f", 0.0547, 0.1984, 0.394], ["O", "8f", 0.1275, 0.3249, 0.9232], ["O", "8f", 0.1527, 0.1445, 0.5842], ["O", "8f", 0.1822, 0.472, 0.2531]], "relaxed_in": "r²SCAN+U (U = 3 eV on Cu and 1 eV on V)", "starting_structure": "a measured one from the Crystallography Open Database"}, "ground_state": {"method": "r²SCAN+U", "program": "our DFT code", "energy_above_hull_meV_per_atom": 0, "magnetic_order": "ferromagnetic", "kind_of_order_is_decided_in_this_method": false}, "notes_on_the_results": {"notes": ["The highest energy at which Ba 5p holds most of the states is −10.00 eV, and the next band begins 4.25 eV above that.", "The remaining notes are on the crystal's structure and ground state.", "The magnetic order is undecided, since the lowest states are too close to rank with confidence.", "The gap depends on the order: in r²SCAN+U and on the same k-points, another state, with opposed spins and no net moment, has a gap that is 0.15 eV wider.", "The electrons with a U may settle in several states, and this is the lowest that a search found in this cell."]}, "run_times": {"this_property": ["Our DFT code, r²SCAN+U single point with density of states, 2 runs (28 atoms, 75 k-points, 576-point k-mesh for the density of states, spin-polarised): 2.0 to 2.5 min each on 16 vCPUs (AMD EPYC).", "Of these, the runs added for the analysis of the shells (methods run: r²SCAN+U) used 40 vCPU-minutes.", "Of these, the runs added for the analysis of the band edges (methods run: r²SCAN+U) used 32 vCPU-minutes.", "A calculation may also rest on runs that weren't added for it."]}}